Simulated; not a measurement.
{"subject": "A step of wet etching: the Al–O bond of AlCl₂(H₂O)–OAl(OH)₂(H₂O), attacked in water by water, with 3 further water molecules", "context": "The cluster is a free molecule that stands for one site of Al₂O₃, with no lattice to hold it. A metal starts with at most four neighbours here, fewer than it has in many solids, and so may react far more easily than its film. Its levels include its uptake of water, which is taken to be fast, so they aren't like for like with a nonmetal's. It can take up only the case's own few waters, which it shares with any second metal, so it may still have too few. The etchant is met in rinses and every aqueous bath. Clusters and etchants are crossed systematically, so this needn't be a workable etch, and one step's rate isn't a film's etch rate.", "cluster_smiles": "[OH][Al]([OH])(<-[OH2])[O:2][Al:1](<-[OH2])([Cl])[Cl]", "etchant_smiles": "[OH2:3]", "numbered_atoms": "1 is the centre, 2 leaves it, and 3 or an atom like it attacks. Protons on N, O, S and halogens are free to move, so the names are of the starting forms.", "total_charge": 0, "method": {"search": "A learned potential (OrbMol-v2), with a correction for the solvent that we fitted to DFT, searched at random for the complexes, intermediates and saddles, with protons passing directly or by way of the other molecules. It kept only paths on which the named etchant breaks the named bond, though a water may bind the centre too, and which leave the cluster's other bonds whole. So an attack by another of the molecules, on another bond or on a capping group may be faster. It also left out structures with a further bridge to a metal, which can be much lower. Most of that search ran on a quicker network that we taught to copy the potential, which then refined the lowest. A second search tried more of the waters on each metal, and other ways of sharing them and their protons, at the minima and saddles of the likelier paths, and a third did so again at those that then seemed to decide the barrier. DFT converged those that seemed clearly lower, and ωB97M-V chose among them. B3LYP-D4 binds each of a metal's ligands about 10 kJ/mol more weakly than ωB97M-V. That, and its liking for H₃O⁺, were then allowed for in choosing those forms, the paths and the side wells. All structures are closed shells, so no path by way of radicals, or of the solid's own electrons and holes, was searched.", "structures_and_vibrations": "B3LYP-D4 in PySCF, in a C-PCM continuum of water with SMD's radii (but at least 2 Å for metals), then converged the lowest candidates, followed each saddle downhill to both its ends by relaxations in short steps, and gave the vibrations, by differences of its forces. Its basis is def2-SVP on H to F, and def2-TZVP on heavier atoms without the main groups' f functions, with diffuse functions on N, chalcogens and halogens. Every structure, vibration and energy here is from DFT or beyond. ", "energies": "Final energies are single points by PySCF, in the def2-TZVPD basis with density fitting, in SMD's continuum of water at 25 °C, with SMD18's radii for Br and I and at least 2 Å for each metal. Elements past Kr have def2's scalar-relativistic core potentials, and there is no other relativity, no spin–orbit coupling and no counterpoise correction. The second continuum is C-PCM, with 1.2 times the van der Waals radii (1.32 Å for H, and at least 2.4 Å for metals) and no surface tensions. The values in a vacuum are on the same structures. There most ions with two or more negative charges don't bind their last electrons, which only the basis holds in. CCSD(T) is a composite estimate of its basis limit in a vacuum, with ωB97M-V's solvation energy added: Hartree–Fock in quadruple zeta, MP2's correlation extrapolated from triple and quadruple zeta (both by PySCF), and Psi4's DLPNO-CCSD(T) less its local MP2 in triple zeta, with its normal cut-offs, but for a tight one on pairs and looser ones on triples. The bases are jun-cc-pV(n+d)Z for H, B to F and Al to Cl, cc-pwCVnZ for the d block, and aug-cc-pwCVnZ less its highest diffuse shell for the heavier p block, with core potentials from Cu on. The d block's outer cores and the heavier p block's d shells are correlated, and other cores are frozen. On 14 small reactions of ours, the local approximation was 0.014 eV (0.6% of their mean size) from canonical CCSD(T) on average, and at most 0.04 eV (3%), and bound every complex a little too weakly.", "charges_and_bond_orders": "Charges, Wiberg's bond orders (both in intrinsic atomic orbitals) and frontier levels are ωB97M-V's in SMD. Atoms are numbered by their lines in that point's own structure, and angles are in degrees.", "free_energies": "A free energy adds to each method's energy the zero-point and thermal terms of a rigid rotor and harmonic oscillator, with Grimme's free-rotor entropy for soft modes, at 1 mol/L. Each state is the lowest arrangement that was found for it, with no symmetry number or entropy of conformers, so values are for one bond. Changes of conformer and of hydrogen bonds, the moves of protons away from an intermediate's centre or within the reactants' and products' complexes, and a metal's uptake of water are all taken to be fast.", "barriers_and_rates": "The barrier is the largest rise in free energy along the path, from the separate reactants, their complex, or any intermediate that is reached before that rise's top. B3LYP-D4, with estimated thermal terms, judges which minima off the path are so reached. But where such a minimum seemed deep enough to raise the barrier, and its way in lay within about 30 kJ/mol of that top, ωB97M-V at 25 °C settles it for all methods. Every method's barrier is along the path that is lowest by ωB97M-V, which needn't be its own lowest. Rates are Eyring's, with no tunnelling or recrossing. The continuum is that of pure water at 25 °C at every temperature, which is a rough stand-in for a hot or concentrated bath, and its own entropy is counted in the energy. Bringing molecules together costs a gas's entropy here, so a barrier from the separate reactants probably grows too fast with temperature, by roughly 15 kJ/mol in 100 K, and these rates give no reliable activation energy."}, "known_errors": "These calculations missed their check against measurements, in every method. On 31 measured rates of molecules in water, ωB97M-V's barriers are 13 kJ/mol (17%) off on average, which is over a hundredfold in rate. It orders 49 of 53 clearly different pairs of molecules' rates rightly, but its differences are about as far off as the measured ones are large. Against 19 etch rates of Si, Ge and their compounds, each taken as one site's barrier, it's 27 kJ/mol (30%) off, and orders only 16 of 21 clear pairs rightly, so it doesn't predict selectivities. Its 22 activation energies are 30 kJ/mol (51%) too low on average. No molecule tested an oxidation, fluoride's attack on Si, or any bond of Si or Ge but Si–O, and nothing tested HfO₂, ZrO₂, a low-k film or any III–V compound but AlN. For metals, ωB97M-V's barriers are 15 kJ/mol (29%) too low on average for eight exchanges on dissolved Al and Ga. Against nine etch rates of metals' oxides they are 44 (54%) too low, and order only 8 of 14 clear pairs rightly. In our own tests, three new searches in place of the one, with an earlier and less thorough way of following them up, moved 102 barriers by 4 kJ/mol (6%) on average, 13 of them by over 10, and by at most 26. Converging and vibrating the structures again in a triple-zeta basis on every atom moved 21 smaller cases' barriers by 1.2 kJ/mol (1.4%) on average, and by at most 4. The forces leave out the grid's response. Adding it, on a finer grid, moved 34 structures' free energies by 0.3 kJ/mol on average (0.4% of a typical barrier), and by at most 3.", "separate_reactants": {"about": "The zero of every level is the cluster alone at 1 mol/L, and the etchant together with its waters at 13.8 mol/L, which is pure water's 55.3 shared among such clusters, each in the continuum. The cluster's form has OH(Al) and OH(Al)(Al) in place of the named form's O(Al)(Al) and OH₂(Al), since none was found that is clearly lower by ωB97M-V. Its metal has taken up no more water there, so the other levels include any that it then binds.", "cluster": {"centre": "Al6", "centre's_charge": 1.28, "centre's_neighbours": [{"atoms": "Al6–O5", "group": "OH(Al), which leaves", "length_ang": 1.819, "bond_order": 0.43, "charge": -0.89, "hydrogen_bonds_accepted": 0}, {"atoms": "Al6–O7", "group": "OH", "length_ang": 1.75, "bond_order": 0.56, "charge": -0.91, "hydrogen_bonds_accepted": 1, "angle_from_the_leaving_atom": 100}, {"atoms": "Al6–Cl8", "group": "Cl", "length_ang": 2.155, "bond_order": 0.81, "charge": -0.46, "hydrogen_bonds_accepted": 0, "angle_from_the_leaving_atom": 110}, {"atoms": "Al6–Cl9", "group": "Cl", "length_ang": 2.153, "bond_order": 0.81, "charge": -0.46, "hydrogen_bonds_accepted": 0, "angle_from_the_leaving_atom": 108}], "highest_filled_eV": -10.762, "lowest_empty_eV": 0.358, "imaginary_modes_counted_as_real_per_cm": ["12i"]}, "etchant_with_its_waters": {"molecules": "4 H₂O", "highest_filled_eV": -11.552}}, "mechanism": "hydrolysis, in which the metal's uptake of water isn't counted as a step of its own", "lowest_path_found": [{"point": "the reactants' complex", "molecules": "Al₂H₁₀O₇Cl₂ + 2 H₂O", "free_energy_at_25_C_kJ_per_mol": {"ωB97M-V": -42.2, "PBE0-D3(BJ)": -36.2, "r²SCAN-D4": -45.8, "LC-ωPBE-D3(BJ)": -39.2, "ωB97M-V in C-PCM": -65.6}, "energy_without_thermal_terms_by_ωB97M-V_kJ_per_mol": -108.6, "centre": "Al6", "centre's_charge": 1.22, "centre's_neighbours": [{"atoms": "Al6–O5", "group": "OH(Al), which leaves", "length_ang": 1.89, "bond_order": 0.38, "charge": -0.89, "hydrogen_bonds_accepted": 0}, {"atoms": "Al6–O7", "group": "OH₂", "length_ang": 1.957, "bond_order": 0.34, "charge": -0.73, "hydrogen_bonds_accepted": 0, "angle_from_the_leaving_atom": 89}, {"atoms": "Al6–Cl8", "group": "Cl", "length_ang": 2.337, "bond_order": 0.6, "charge": -0.58, "hydrogen_bonds_accepted": 0, "angle_from_the_leaving_atom": 88}, {"atoms": "Al6–Cl9", "group": "Cl", "length_ang": 2.291, "bond_order": 0.65, "charge": -0.56, "hydrogen_bonds_accepted": 0, "angle_from_the_leaving_atom": 178}, {"atoms": "Al6–O10", "group": "OH₂", "length_ang": 1.946, "bond_order": 0.35, "charge": -0.72, "hydrogen_bonds_accepted": 0, "angle_from_the_leaving_atom": 90}, {"atoms": "Al6–O12", "group": "OH₂", "length_ang": 1.939, "bond_order": 0.35, "charge": -0.72, "hydrogen_bonds_accepted": 0, "angle_from_the_leaving_atom": 89}]}, {"point": "saddle 1", "what": "Between the two ends of its descents, Al6–O5 breaks.", "unstable_mode_per_cm": "57i", "that_mode_mostly_changes": ["O5–Al6"], "free_energy_at_25_C_kJ_per_mol": {"ωB97M-V": 5.4, "PBE0-D3(BJ)": 17.6, "r²SCAN-D4": 1.1, "LC-ωPBE-D3(BJ)": 10.9, "ωB97M-V in C-PCM": -10.0}, "energy_without_thermal_terms_by_ωB97M-V_kJ_per_mol": -60.7, "centre": "Al6", "centre's_charge": 1.23, "centre's_neighbours": [{"atoms": "Al6–O5", "group": "OH(Al), which leaves", "length_ang": 2.935, "bond_order": 0.08, "charge": -0.91, "hydrogen_bonds_accepted": 1}, {"atoms": "Al6–O7", "group": "OH", "length_ang": 1.762, "bond_order": 0.56, "charge": -0.92, "hydrogen_bonds_accepted": 1, "angle_from_the_leaving_atom": 72}, {"atoms": "Al6–Cl8", "group": "Cl", "length_ang": 2.212, "bond_order": 0.73, "charge": -0.51, "hydrogen_bonds_accepted": 0, "angle_from_the_leaving_atom": 176}, {"atoms": "Al6–Cl9", "group": "Cl", "length_ang": 2.181, "bond_order": 0.76, "charge": -0.49, "hydrogen_bonds_accepted": 0, "angle_from_the_leaving_atom": 78}, {"atoms": "Al6–O11", "group": "OH", "length_ang": 1.762, "bond_order": 0.56, "charge": -0.92, "hydrogen_bonds_accepted": 1, "angle_from_the_leaving_atom": 74}]}, {"point": "the products' complex", "molecules": "AlH₈O₄Cl₂⁺ + AlH₄O₄⁻ + H₂O", "free_energy_at_25_C_kJ_per_mol": {"ωB97M-V": -27.5, "PBE0-D3(BJ)": -20.1, "r²SCAN-D4": -31.3, "LC-ωPBE-D3(BJ)": -23.7, "ωB97M-V in C-PCM": -46.1}, "energy_without_thermal_terms_by_ωB97M-V_kJ_per_mol": -87.4, "centre": "Al6", "centre's_charge": 1.22, "centre's_neighbours": [{"atoms": "Al6–O5", "group": "OH(Al), which leaves", "length_ang": 3.982, "bond_order": 0, "charge": -0.92, "hydrogen_bonds_accepted": 1}, {"atoms": "Al6–O7", "group": "OH₂", "length_ang": 1.904, "bond_order": 0.38, "charge": -0.74, "hydrogen_bonds_accepted": 0}, {"atoms": "Al6–Cl8", "group": "Cl", "length_ang": 2.321, "bond_order": 0.62, "charge": -0.58, "hydrogen_bonds_accepted": 0}, {"atoms": "Al6–Cl9", "group": "Cl", "length_ang": 2.319, "bond_order": 0.61, "charge": -0.58, "hydrogen_bonds_accepted": 0}, {"atoms": "Al6–O11", "group": "OH₂", "length_ang": 1.933, "bond_order": 0.36, "charge": -0.73, "hydrogen_bonds_accepted": 0}, {"atoms": "Al6–O12", "group": "OH₂", "length_ang": 1.911, "bond_order": 0.38, "charge": -0.73, "hydrogen_bonds_accepted": 0}, {"atoms": "Al6–O13", "group": "OH₂", "length_ang": 1.967, "bond_order": 0.34, "charge": -0.71, "hydrogen_bonds_accepted": 0}]}], "barrier": {"at_25_C_kJ_per_mol": {"ωB97M-V": 47.6, "PBE0-D3(BJ)": 53.8, "r²SCAN-D4": 46.9, "LC-ωPBE-D3(BJ)": 50.1, "ωB97M-V in C-PCM": 55.5}, "range_over_the_methods_kJ_per_mol": 8.6, "that_range_as_percent_of_ωB97M-V's_barrier": 18, "by_ωB97M-V_it_runs": "from the reactants' complex to saddle 1", "its_parts_by_ωB97M-V_kJ_per_mol": {"energy_in_a_vacuum": 80.2, "the_continuum": -32.3, "zero_point_energy": -1.4, "thermal_enthalpy": -0.5, "minus_T_times_entropy": 1.6}, "the_same_rise_by_the_structures'_B3LYP-D4_kJ_per_mol": 55.3}, "rates": [{"celsius": 25, "barrier_by_ωB97M-V_kJ_per_mol": 47.6, "log10_of_the_rate_per_second_in_pure_water": {"ωB97M-V": 4.5, "PBE0-D3(BJ)": 3.4, "r²SCAN-D4": 4.6, "LC-ωPBE-D3(BJ)": 4.0, "ωB97M-V in C-PCM": 3.1}}, {"celsius": 80, "barrier_by_ωB97M-V_kJ_per_mol": 47.9, "log10_of_the_rate_per_second_in_pure_water": {"ωB97M-V": 5.8, "PBE0-D3(BJ)": 4.9, "r²SCAN-D4": 5.9, "LC-ωPBE-D3(BJ)": 5.4, "ωB97M-V in C-PCM": 4.6}}, {"celsius": 160, "barrier_by_ωB97M-V_kJ_per_mol": 48.4, "log10_of_the_rate_per_second_in_pure_water": {"ωB97M-V": 7.1, "PBE0-D3(BJ)": 6.4, "r²SCAN-D4": 7.2, "LC-ωPBE-D3(BJ)": 6.8, "ωB97M-V in C-PCM": 6.2}}], "net_reaction": {"about": "That bond's reaction with the neutral reagent, between separate molecules in the continuum with no explicit water, each at 1 mol/L but for water, which is pure. The form of [OH][Al]([OH])(<-[OH2])[O][Al](<-[OH2])([Cl])[Cl] that is used has OH(Al) and OH(Al)(Al) in place of the named form's O(Al)(Al) and OH₂(Al), since none was found that is clearly lower by ωB97M-V. Against eight measured equilibria, ωB97M-V's net reactions are 28 kJ/mol (109%) too favourable for the four in which HF replaces a borate's OH, and 6 (47%) off on average for the rest.", "smiles": "O + [OH][Al]([OH])(<-[OH2])[O][Al](<-[OH2])([Cl])[Cl] >> [OH][Al](<-[OH2])([Cl])[Cl] + [OH][Al]([OH])([OH])<-[OH2]", "free_energy_at_25_C_kJ_per_mol": {"ωB97M-V": 37.5, "PBE0-D3(BJ)": 44.5, "r²SCAN-D4": 43.0, "LC-ωPBE-D3(BJ)": 42.1, "CCSD(T)": 37.1, "ωB97M-V in C-PCM": 46.5}, "energy_without_thermal_terms_by_ωB97M-V_kJ_per_mol": 65.6}, "starts_in_the_search": 13043, "series": ["MCl₂(H₂O)–OM(OH)₂(H₂O), in which what changes is the element M", "AlCl₂(H₂O)–OAl(OH)₂(H₂O) with each etchant"], "structures_ang": {"the separate cluster": ["O -2.290 -1.259 1.326", "Al -0.716 -0.586 1.120", "O -0.046 -0.225 2.669", "O 0.404 -1.656 0.121", "O -0.722 0.831 -0.040", "Al 0.448 1.395 -1.314", "O 1.242 -0.122 -1.676", "Cl 1.769 2.876 -0.476", "Cl -0.681 2.215 -2.953", "H -2.800 -1.521 0.548", "H 0.825 0.193 2.715", "H 0.880 -1.161 -0.658", "H 1.033 -2.251 0.562", "H 2.134 -0.154 -2.049", "H -1.479 1.426 0.107"], "the reactants' complex": ["O 1.856 -1.892 -1.201", "Al 1.516 -0.219 -0.805", "O 2.085 0.311 0.778", "O 0.186 -3.361 0.320", "O -0.277 -0.227 -0.574", "Al -1.569 0.170 0.746", "O -0.141 0.906 1.864", "Cl -3.168 -0.750 -0.688", "Cl -3.068 0.694 2.398", "O -1.234 -1.559 1.574", "O 1.957 0.986 -2.002", "O -1.773 1.930 -0.043", "O 0.124 2.932 -1.544", "H -0.358 -3.903 -0.271", "H 2.794 0.967 0.825", "H -0.182 0.663 2.802", "H 0.834 -2.890 -0.274", "H -0.757 -0.621 -1.321", "H 0.809 0.718 1.540", "H 0.587 3.663 -1.107", "H -0.707 -2.258 1.061", "H 1.975 0.729 -2.934", "H 2.768 -2.185 -1.327", "H -2.088 2.637 0.541", "H -1.015 2.310 -0.599", "H -1.983 -2.010 1.994", "H 0.829 2.261 -1.753"], "saddle 1": ["O -0.911 0.240 -1.419", "Al 0.082 -1.201 -0.549", "O -0.645 -2.482 -1.578", "O -1.316 -1.534 0.768", "O 0.801 0.061 0.547", "Al -0.933 2.097 1.756", "O -0.924 2.372 0.016", "Cl -2.341 3.595 2.572", "Cl 0.983 2.540 2.700", "O 1.238 -2.594 0.365", "O -1.584 0.538 2.255", "O 2.492 1.439 -0.879", "O 1.586 -0.890 -1.846", "H -1.799 0.023 -1.737", "H -0.203 -2.694 -2.409", "H -2.168 -1.862 0.443", "H -1.491 -0.735 1.375", "H 1.331 -3.431 -0.119", "H -1.470 3.098 -0.316", "H 2.134 -2.331 0.634", "H -0.970 1.106 -0.887", "H -2.344 0.545 2.853", "H 1.159 -0.223 1.396", "H 1.847 1.056 -0.207", "H 2.052 2.223 -1.240", "H 1.368 -0.947 -2.790", "H 2.026 -0.007 -1.704"], "the products' complex": ["O -3.066 -2.071 0.313", "Al 2.693 -0.562 0.215", "O 2.620 1.183 0.547", "O 4.262 -1.299 0.436", "O 1.996 -0.733 -1.409", "Al -1.259 1.170 -0.129", "O -0.818 -0.516 0.638", "Cl -2.592 1.748 1.681", "Cl -1.841 3.050 -1.356", "O 1.518 -1.305 1.315", "O -0.107 0.700 -1.608", "O 0.226 2.006 0.736", "O -2.742 0.229 -1.015", "H -3.731 -2.143 1.017", "H 3.175 1.782 0.027", "H 0.105 1.423 -2.218", "H 5.005 -0.961 -0.082", "H -1.470 -1.246 0.682", "H 0.082 2.250 1.663", "H 1.682 -1.258 2.267", "H -3.092 -2.918 -0.160", "H 0.723 0.097 -1.532", "H 1.901 -1.619 -1.784", "H 0.104 -0.834 0.947", "H 1.206 1.687 0.638", "H -3.527 0.762 -1.221", "H -3.052 -0.624 -0.609"]}, "run_times": ["search by a learned potential (OrbMol-v2) plus a model of solvation (27 atoms): 631 s on 32 vCPUs (AMD EPYC).", "convergence of saddles, with the descents to their ends, by B3LYP-D4 in C-PCM water, in PySCF, 2 runs (27 atoms): 652 to 875 s each on 16 vCPUs (AMD EPYC).", "relaxation of the lowest candidates by B3LYP-D4 in C-PCM water, in PySCF, 4 runs (27 atoms): 350 to 648 s each on 16 vCPUs (AMD EPYC, Intel Xeon).", "search by a learned potential (OrbMol-v2) plus a model of solvation, 7 runs (12 to 27 atoms): 82 to 957 s each on 16 vCPUs (AMD EPYC, Intel Xeon).", "vibrations by B3LYP-D4 in C-PCM water, in PySCF, 4 runs (27 atoms): 540 to 760 s each on 32 vCPUs (AMD EPYC, Intel Xeon).", "def2-TZVPD single points in PySCF, in four functionals in SMD water, and in ωB97M-V also in C-PCM and a vacuum, 6 runs (27 atoms): 557 to 1,024 s each on 8 vCPUs (AMD EPYC).", "relaxation of the lowest candidates by B3LYP-D4 in C-PCM water, in PySCF, 2 runs (15 atoms): 186 to 209 s each on 8 vCPUs (AMD EPYC).", "vibrations by B3LYP-D4 in C-PCM water, in PySCF, 2 runs (15 atoms): 258 to 293 s each on 16 vCPUs (AMD EPYC).", "def2-TZVPD single points in PySCF, in four functionals in SMD water, and in ωB97M-V also in C-PCM and a vacuum, 6 runs (3 to 15 atoms): 18 to 371 s each on 4 vCPUs (AMD EPYC).", "relaxation of the lowest candidates by B3LYP-D4 in C-PCM water, in PySCF, 4 runs (3 to 12 atoms): 17 to 145 s each on 4 vCPUs (AMD EPYC).", "vibrations by B3LYP-D4 in C-PCM water, in PySCF, 4 runs (3 to 12 atoms): 7 to 235 s each on 4 vCPUs (AMD EPYC, Intel Xeon).", "search by a learned potential (OrbMol-v2) plus a model of solvation, 3 runs (3 to 10 atoms): 10 to 229 s each on 4 vCPUs (AMD EPYC)."]}